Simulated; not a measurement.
{"formula": "NaCmTiO4", "space_group": "P4/nmm", "property": "relaxed structure and formation energy", "method": {"name": "r²SCAN", "program": "dft", "known_error": "On compounds of Pa to Cm in our tests, with or without rVV10, it missed over 50 measured formation enthalpies by 0.07 to 0.08 eV per atom and 147 volumes by 2.2% on average."}, "notes": ["DFT took every step of the relaxation. No distortion of lower symmetry was looked for, except any that an order of spins or orbitals brings, so the crystal may be unstable against one.", "The values with spin–orbit coupling rest on a further run, with no atom moved and the spins started along c. All the others leave it out. With Pa to Cm we haven't tested the coupling's effect on the formation energy against measurement, and it can differ much between functionals and between programs.", "The hull is built from a list of measured and predicted phases of these elements, in the same method. Most of those were relaxed by a learned potential and then loosely by DFT, which in a few left the potential's cell as it was.", "In our tests the cohesive energies of 22 transition metals missed by 0.4 eV per atom on average, and a compound carries its elements' errors in proportion.", "In our tests the cohesive energies of Th to Cm missed by up to 1 eV per atom.", "The density takes Cm's mass number as 247.", "A label such as O1 counts that element's sites, in the structure's order.", "Nearly all the compounds of Cm from which the hull is built are copies of like elements' compounds, so a missing competing phase is likelier than usual.", "Curium has no stable isotope, so this crystal is radioactive.", "Its gap is called direct or indirect in the zone of the magnetic cell, which is twice as large as the crystal's primitive cell and folds its bands.", "The gap in r²SCAN is typically 20 to 30% too narrow, by our tests.", "With spin–orbit coupling a gap in r²SCAN is usually too narrow, so it needn't be nearer the real one than the gap without.", "r²SCAN can choose the wrong magnetic order, or give one to a crystal that really has none."], "structure": {"origin_choice": 2, "cell": {"a": 3.72, "c": 12.943}, "sites": [["Na", "2c", 0.25, 0.25, 0.0829], ["Cm", "2c", 0.25, 0.25, 0.3923], ["Ti", "2c", 0.25, 0.25, 0.7713], ["O", "2c", 0.25, 0.25, 0.5697], ["O", "2c", 0.25, 0.25, 0.9063], ["O", "4f", 0.75, 0.25, 0.2663]], "relaxed_in": "r²SCAN", "before_relaxation": {"source": "a guess, made by putting other elements into another crystal's structure, with its cell estimated from like compounds, by learned potentials and a fit to DFT's volumes", "space_group": "P4/nmm", "origin_choice": 2, "cell": {"a": 3.715, "c": 12.958}, "sites": [["Na", "2c", 0.25, 0.25, 0.0835], ["Cm", "2c", 0.25, 0.25, 0.3919], ["Ti", "2c", 0.25, 0.25, 0.7711], ["O", "2c", 0.25, 0.25, 0.5695], ["O", "2c", 0.25, 0.25, 0.9059], ["O", "4f", 0.75, 0.25, 0.2661]]}}, "values": {"formation_energy_eV_per_atom": -3.152, "energy_above_hull_meV_per_atom": 6, "cohesive_energy_eV_per_atom": 6.14, "band_gap_eV": 2.08, "gap_is_direct": true, "least_direct_gap_eV": 2.08, "density_g_per_cm3": 7.08, "volume_Å3_per_atom": 12.79, "magnetic_order": "antiferromagnetic", "kind_of_order_is_decided_in_this_method": true, "net_moment_μB_per_formula_unit": 0.0, "formation_energy_with_spin_orbit_eV_per_atom": -3.14, "band_gap_with_spin_orbit_eV": 1.76, "dimensions_of_bonding": 3, "is_polar": false, "nearest_neighbours_Å": {"Ti–O": 1.75, "Na–O": 2.28, "Cm–O": 2.3}, "neighbours": {"Na": "9 O (1 at 2.28, 4 at 2.63 and 4 at 3.02 Å)", "Cm": "9 O (1 at 2.30, 4 at 2.47 and 4 at 2.68 Å)", "Ti": "6 O (1 at 1.75, 4 at 1.92 and 1 at 2.61 Å) [TiO₅ square pyramid]", "O1": "5 Cm (1 at 2.30 and 4 at 2.68 Å) and 1 Ti at 2.61 Å", "O2": "1 Ti at 1.75 Å and 5 Na (1 at 2.28 and 4 at 2.63 Å)", "O3": "2 Ti at 1.92 Å (151° apart), 2 Cm at 2.47 Å and 2 Na at 3.02 Å"}, "shortest_distances_of_other_pairs_Å": {"Na–Ti": 3.24, "Cm–Ti": 3.38, "Na–Na": 3.39, "Cm–Cm": 3.72, "Ti–Ti": 3.72}, "lowest_mixture_of_other_formulas": [{"formula": "Cm2TiO5", "space_group": "Pnma", "share_of_atoms": 0.571, "formation_energy_eV_per_atom": -3.529, "structure_is_by_analogy": true}, {"formula": "Na2TiO3", "space_group": "C2/c", "share_of_atoms": 0.429, "formation_energy_eV_per_atom": -2.663, "structure_is_from": "Alexandria"}], "energy_above_that_mixture_meV_per_atom": 6}, "notes_on_the_results": {"notes": ["Through its 9 O, Na shares faces with 4 Na, 1 Cm and 4 Ti, edges with 4 Na, and corners with 4 Na, 4 Cm and 1 Ti. Through its 9 O, Cm shares faces with 1 Na, 4 Cm and 4 Ti, edges with 4 Cm, and corners with 4 Na, 4 Cm and 1 Ti. Through its 6 O, Ti shares faces with 4 Na and 4 Cm, and corners with 1 Na, 1 Cm and 4 Ti (Ti–O–Ti 151°).", "The formation energy is relative to bcc Na, antiferromagnetic distorted double hcp Cm, ω-Ti (lower in r²SCAN than its usual form) and O₂ molecules.", "Another structure of this formula, one built by analogy with a form of NaGdTiO₄, in space group Pbcm, lies 2 meV per atom below the crystal, which counts as a tie, and has nearly the same volume.", "The relaxed crystal is itself among the listed phases, one built by analogy with a form of NaNdTiO₄."]}, "run_times": {"relaxation_and_ground_state": ["r²SCAN single point, 10 runs (spin-polarised): from 12 s (14 atoms, 50 k-points) to 91 s (14 atoms, 200 k-points) on 4 vCPUs, summing to 6.0 min.", "r²SCAN single point, 2 runs (spin-polarised): 13 s (28 atoms, 100 k-points) and 31 s (56 atoms, 8 k-points, light settings) on 16 vCPUs.", "r²SCAN relaxation (14 atoms, 50 k-points, spin-polarised, 10 steps): 61 s on 4 vCPUs (AMD EPYC).", "r²SCAN single point with band energies, 3 runs (28 atoms, spin-polarised): from 22 s (100 k-points, bands at 8 k-points) to 69 s (100 k-points, bands at 42 k-points) on 16 vCPUs (Intel Xeon), summing to 2.1 min.", "r²SCAN+SOC single point with band energies, 2 runs (28 atoms, 16 k-points): 1.9 min (bands at 12 k-points) and 25 min (with a search for the band edges over many further k-points) on 16 vCPUs.", "Together these used 8.4 vCPU-hours."]}}